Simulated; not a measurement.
{"formula": "BaAgSi", "space_group": "Immm", "property": "orbital make-up of the electronic states", "method": {"name": "r²SCAN, with Löwdin's projections of the states", "program": "our DFT code", "known_error": "In our tests on 61 crystals, our DFT code and VASP agreed within 0.05 eV on a centre and 1 point on a share nine times in ten, but another choice of orbitals often changes a share by 10 to 60% of itself, and typically moves a centre by 0.1 eV, or by 0.3 for an early metal's d and 0.7 for a metal's p."}, "notes": ["Our DFT code projects the states on free atoms' orbitals, made orthogonal by Löwdin's method, and our own script averages over energy, so counts and shares are approximate.", "A shell's centre is the mean energy of the middle 80% of its filled states, over all its element's atoms, and its marks are the means around their 10% and 90% points. Its count includes its share of the bonds, so a formally empty shell has one too.", "Energies are from the Fermi level, and states are counted down to −12 eV, or −17 for Ba 5p and Si 3p. A shell may have gaps between its marks, so its centre is a mean and needn't be a level. Weight in a distant band can pull a mark far out, and the centre too.", "Densities of states are of both spins, and are converged to about 5%, except beside narrow peaks and in dips. Those at the Fermi level are averaged over about 0.1 eV, so beside a steep edge they take in its tail.", "The rest of the states lies in shells that aren't named, such as most elements' outer s, or in no orbital, as between the atoms. Most metals' empty p shells aren't projected on, so their neighbours' counts and shares take in part of that weight.", "The empty d shell of Ba is projected on for the shares, and not for the counts.", "The d shell of Ba is wide enough to take in part of the neighbours' states, so its weight at the Fermi level can be too high.", "These states are calculated without spin–orbit coupling, which would split Ba 5p."], "structure": {"cell": {"a": 4.534, "b": 7.687, "c": 9.675}, "sites": [["Ba", "4i", 0, 0, 0.2635], ["Ag", "4g", 0, 0.3055, 0], ["Si", "4h", 0, 0.3488, 0.5]], "relaxed_in": "r²SCAN", "starting_structure": "a calculated one from the Alexandria database"}, "values": {"filled_shells": {"Ba 5p": {"electrons_per_atom": 6.0, "centre_eV": -13.77, "lower_mark_eV": -14.0, "upper_mark_eV": -13.5}, "Ag 4d": {"electrons_per_atom": 9.8, "centre_eV": -5.12, "lower_mark_eV": -5.7, "upper_mark_eV": -4.4}, "Si 3p": {"electrons_per_atom": 3.6, "centre_eV": -2.3, "lower_mark_eV": -6.2, "upper_mark_eV": -0.4}}, "states_at_the_fermi_level_per_eV_per_atom": 0.56, "mean_states_per_eV_per_atom_in_ranges_from_the_fermi_level": {"−1.5 to 0 eV": 0.44, "−0.3 to 0 eV": 0.58, "0 to 0.3 eV": 0.63, "0 to 1.5 eV": 0.54}, "shares_at_the_fermi_level_percent": {"Si 3p": 43, "Ba 5d": 37, "Ag 4d": 3, "the rest": 18}, "states_at_the_fermi_level_per_eV_per_atom_of_its_element": {"Ba 5d": 0.62, "Ag 4d": 0.052, "Si 3p": 0.72}}, "ground_state": {"method": "r²SCAN", "program": "our DFT code", "energy_above_hull_meV_per_atom": 68, "magnetic_order": "none"}, "notes_on_the_results": {"notes": ["Within 1.5 eV of the Fermi level the density of states, per eV and atom and averaged over about 0.1 eV, is highest (0.87) at +1.25 eV. It stays above half of that from +0.88 to +1.48 eV. Within 1.5 eV of the Fermi level it is lowest (0.22) at −0.90 eV."]}, "run_times": {"this_property": ["Our DFT code, r²SCAN single point with density of states, 2 runs (6 atoms, 9×9×9 k-mesh, 17×17×17 k-mesh for the density of states): 71 to 74 s each on 16 vCPUs (Intel Xeon).", "Of these, the runs added for the analysis of the shells (methods run: r²SCAN) used 20 vCPU-minutes.", "Of these, the runs added for the analysis of the Fermi level (methods run: r²SCAN) used 19 vCPU-minutes.", "A calculation may also rest on runs that weren't added for it."]}}